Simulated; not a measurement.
{"formula": "SrMg3SiN4", "space_group": "I4_1/a", "property": "relaxed structure and ground state", "method": {"name": "PBE", "program": "dft", "in_general": "The crystal is relaxed with density functional theory in a plane-wave PAW code, using PBE, a GGA functional, with spin. DFT starts from a learned potential's guess (PET-MAD or PET-OMat) where that lies near the starting structure, and from the starting structure too where the guess goes far. A few collinear magnetic orders are tried wherever a moment survives, and the relaxation keeps the starting symmetry unless such an order lowers it. All this is at 0 K, for perfectly ordered crystals, without zero-point energy, spin–orbit coupling, a Hubbard U or long-range dispersion forces."}, "structure": {"origin_choice": 2, "cell": {"a": 11.617, "c": 13.635}, "sites": [["Sr", "16f", 0.2394, 0.0121, 0.3262], ["Mg", "16f", 0.0032, 0.3898, 0.8206], ["Mg", "16f", 0.0212, 0.41, 0.5602], ["Mg", "16f", 0.0263, 0.4038, 0.0619], ["Si", "16f", 0.0358, 0.4272, 0.3063], ["N", "16f", 0.044, 0.0959, 0.4167], ["N", "16f", 0.0533, 0.0766, 0.2], ["N", "16f", 0.0805, 0.0749, 0.6855], ["N", "16f", 0.094, 0.0859, 0.9487]], "relaxed_in": "PBE", "starting_structure": "a measured one from the Crystallography Open Database", "before_relaxation": {"space_group": "I4_1/a", "origin_choice": 2, "cell": {"a": 11.495, "c": 13.512}, "sites": [["Sr", "16f", 0.2409, 0.0068, 0.3196], ["Mg", "16f", 0.0063, 0.3931, 0.8193], ["Mg", "16f", 0.0213, 0.4104, 0.5607], ["Mg", "16f", 0.0249, 0.4056, 0.0623], ["Si", "16f", 0.0331, 0.4247, 0.3075], ["N", "16f", 0.0473, 0.0947, 0.4196], ["N", "16f", 0.0554, 0.0783, 0.1985], ["N", "16f", 0.0786, 0.0765, 0.6862], ["N", "16f", 0.0904, 0.0852, 0.9469]]}}, "values": {"volume_Å3_per_atom": 12.78, "density_g_per_cm3": 3.53, "formation_energy_eV_per_atom": -0.966, "band_gap_eV": 2.44, "least_direct_gap_eV": 2.75, "magnetic_order": "none"}, "measured": ["Measured at an unlisted temperature: a = 11.495 Å and c = 13.512 Å (Schmiechen et al., Chemistry of Materials, 2014; COD 4001936). The relaxed volume is 3.1% larger. In the measured cell, the relaxed fractional coordinates put every atom within 0.11 Å of its measured place."], "notes_on_the_results": {"notes": ["Relaxed SrMg₃SiN₄: space group I4_1/a, 72 atoms in the primitive cell, 12.78 Å³ per atom, 3.53 g/cm³", "Neighbours: Sr has 8 N (7 at 2.66 to 3.01 and 1 at 3.48 Å), 7 Mg at 3.20 to 3.42 Å, 3 Si (1 at 3.23, 1 at 3.25 and 1 at 3.29 Å) and 2 Sr at 3.42 Å [2 more N at 3.74 to 3.77 Å]. Mg1 has 5 N (4 at 2.08 to 2.26 and 1 at 2.82 Å) and 1 Si at 2.78 Å. Mg2 has 4 N at 2.01 to 2.20 Å [MgN₄, with angles of 82 to 124°]. Mg3 has 4 N at 2.08 to 2.26 Å [MgN₄, with angles of 96 to 122°]. Si has 4 N (2 at 1.78, 1 at 1.79 and 1 at 1.80 Å) [SiN₄ tetrahedron, angles 104 to 116°]. N1 has 1 Si at 1.79 Å, 4 Mg (3 at 2.08 to 2.20 and 1 at 2.82 Å) and 2 Sr at 2.76 and 3.48 Å. N2 and N4 have 1 Si at 1.78 Å, 3 Mg at 2.08 to 2.26 Å and 2 Sr at 2.66 to 2.91 Å. N3 has 1 Si at 1.80 Å, 3 Mg (1 at 2.01, 1 at 2.09 and 1 at 2.12 Å) and 2 Sr at 2.69 and 3.01 Å. The shortest Mg–Mg distance is 2.70 Å and Mg–Si 2.71 Å.", "Formation energy: −0.966 eV per atom, from fcc Sr (space group Fm-3m), hcp Mg (space group P6_3/mmc), Si (space group Fd-3m) and N₂ molecules.", "Magnetism: no moments survive from a start with parallel spins.", "Band gap (PBE): 2.44 eV, indirect, from a point near k = (0, 0, 0.83) to Γ. The least direct gap is 2.75 eV, at Γ. Here k is in the reciprocal axes of the conventional cell."]}, "run_times": {"this_calculation": ["The learned potential PET-MAD, first guess at the structure, which DFT may not use (72 atoms): 14 s on 4 vCPUs (AMD EPYC).", "PBE single point, 2 runs (72 atoms): 20 s (16 k-points, spin-polarised) and 31 s (4×4×4 k-mesh) on 16 vCPUs (AMD EPYC).", "PBE relaxation (72 atoms, 16 k-points, 7 steps): 37 s on 16 vCPUs (AMD EPYC).", "PBE single point with band energies, 3 runs (72 atoms, 16 k-points): from 13 s (bands at 6 k-points) to 20 s (bands at 15 k-points) on 16 vCPUs (AMD EPYC), summing to 47 s.", "Together these used 37 vCPU-minutes."]}}